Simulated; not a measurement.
{"formula": "CsBaUSe4", "space_group": "Cmcm", "property": "orbital make-up of the electronic states", "method": {"name": "r²SCAN+rVV10, with Löwdin's projections of the states", "program": "our DFT code", "known_error": "In our tests on 61 crystals, our DFT code and VASP agreed within 0.05 eV on a centre and 1 point on a share nine times in ten, but another choice of orbitals often changes a share by 10 to 60% of itself, and typically moves a centre by 0.1 eV, or by 0.3 for an early metal's d and 0.7 for a metal's p."}, "notes": ["Our DFT code projects the states on free atoms' orbitals, made orthogonal by Löwdin's method, and our own script averages over energy, so counts and shares are approximate.", "A shell's centre is the mean energy of the middle 80% of its filled states, over all its element's atoms, and its marks are the means around their 10% and 90% points. Its count includes its share of the bonds, so a formally empty shell has one too.", "Energies are from the valence-band top, and states are counted down to −12 eV, or −17 for Cs 5p, Ba 5p, U 6d and Se 4p. A shell may have gaps between its marks, so its centre is a mean and needn't be a level. Weight in a distant band can pull a mark far out, and the centre too.", "In reality the 5f states of U are much changed by spin–orbit coupling and by correlation, which are left out, so their figures are only a rough guide.", "The shares of the highest filled and the lowest empty state are means over any states that are degenerate with them. Those within 0.3 eV can differ, since a flatter band nearby can outweigh that state.", "The rest of the states lies in shells that aren't named, such as most elements' outer s, or in no orbital, as between the atoms. Most metals' empty p shells aren't projected on, so their neighbours' counts and shares take in part of that weight.", "The empty d shell of Ba is projected on for the shares, and not for the counts.", "The empty d shell of Cs isn't projected on, so the other atoms' shares take in part of that weight.", "The d shells of Ba and U are wide enough to take in part of the neighbours' states, so their weight in the filled states can be too high.", "These states are calculated without spin–orbit coupling, which would split Ba 5p, Cs 5p and Se 4p.", "The remaining notes are on the crystal's structure and ground state.", "A partly filled 5f shell has several states in r²SCAN, and a calculation can end in one that is up to 0.1 eV per atom above the lowest, with another gap and another ranking of the magnetic orders.", "The ground state's moments on uranium are the spins alone, without the orbital moments that spin–orbit coupling brings. The real moments on uranium, and their order, may be quite different, or they may vanish.", "r²SCAN puts the filled 5f levels of uranium too high and the empty ones too low, so the real gap may be much wider than r²SCAN's.", "With spin–orbit coupling a gap in r²SCAN+rVV10 is usually too narrow, so it needn't be nearer the real one than the gap without.", "r²SCAN+rVV10 can choose the wrong magnetic order, or give one to a crystal that really has none."], "structure": {"cell": {"a": 7.647, "b": 16.843, "c": 7.695}, "sites": [["Cs", "4c", 0, 0.102, 0.25], ["Ba", "4c", 0, 0.3862, 0.25], ["U", "4c", 0, 0.7446, 0.25], ["Se", "4c", 0, 0.5825, 0.25], ["Se", "4c", 0, 0.9014, 0.25], ["Se", "8d", 0.25, 0.25, 0]], "relaxed_in": "r²SCAN+rVV10", "starting_structure": "a calculated one from the Alexandria database"}, "values": {"filled_shells": {"Cs 5p": {"electrons_per_atom": 6.0, "centre_eV": -7.65, "lower_mark_eV": -7.7, "upper_mark_eV": -7.4}, "Ba 5p": {"electrons_per_atom": 6.0, "centre_eV": -13.39, "lower_mark_eV": -13.5, "upper_mark_eV": -12.9}, "U 6d": {"electrons_per_atom": 2.8, "centre_eV": null, "lower_mark_eV": null, "upper_mark_eV": -1.7}, "U 5f": {"electrons_per_atom": 2.9, "centre_eV": -0.92, "lower_mark_eV": -2.1, "upper_mark_eV": -0.3}, "Se 4p": {"electrons_per_atom": 4.7, "centre_eV": -1.77, "lower_mark_eV": -3.2, "upper_mark_eV": -0.6}}, "shares_within_0.3_eV_of_the_valence_band_top_percent": {"U 5f": 51, "Se 4p": 46, "Ba 5d": 1, "the rest": 1}, "shares_within_0.3_eV_of_the_conduction_band_bottom_percent": {"U 5f": 81, "Se 4p": 11, "U 6d": 3, "Ba 5d": 2, "the rest": 4}, "shares_of_the_highest_filled_state_percent": {"Se 4p": 96, "U 5f": 2, "Ba 5d": 1, "the rest": 1}, "shares_of_the_lowest_empty_state_percent": {"U 5f": 80, "Se 4p": 7, "U 6d": 6, "Ba 5d": 3, "the rest": 4}}, "ground_state": {"method": "r²SCAN+rVV10", "program": "our DFT code", "energy_above_hull_meV_per_atom": 40, "magnetic_order": "antiferromagnetic"}, "notes_on_the_results": {"notes": ["Part of U 6d lies far down, among the s bands, which pull its lower mark down to −12.1 eV, and can pull its centre too, which comes out at −4.22 eV, so neither is given as a value.", "The highest energy at which Cs 5p holds most of the states is −7.54 eV, and the next band begins 3.25 eV above that. The highest energy at which Ba 5p holds most of the states is −13.29 eV, and the next band begins 0.45 eV above that."]}, "run_times": {"this_property": ["Our DFT code, r²SCAN+rVV10 single point with density of states, 2 runs (14 atoms, 100 k-points, 8×8×8 k-mesh for the density of states, spin-polarised): 4.0 to 7.8 min each on 16 vCPUs (Intel Xeon).", "Of these, the runs added for the analysis of the shells (methods run: r²SCAN+rVV10) used 65 vCPU-minutes.", "Of these, the runs added for the analysis of the band edges (methods run: r²SCAN+rVV10) used 2.1 vCPU-hours.", "A calculation may also rest on runs that weren't added for it."]}}